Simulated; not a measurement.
{"formula": "Fe2NbV3(PO4)6", "space_group": "P1", "property": "surface energy and band edges", "of": {"face": "(0 1 1)", "terminations": ["O, with 4 O at 0.82 Å beneath it as cut", "O, with 2 Fe at 0.13 Å beneath it as cut"]}, "method": {"name": "r²SCAN+U (U = 2.5 eV on Fe and 1 eV on V) on a slab, with HSE06 for the band edges that are marked so", "program": "dft"}, "notes": ["The cut parts a slightly buckled plane of atoms, and a face that ends in the whole plane can have very different values.", "The cut breaks 6.9 Fe–O (2.13 to 2.23 Å), 4.1 V–O (2.08 to 2.11 Å) and 1.4 P–O (1.59 Å) bonds per nm², for the two new faces together.", "The slab's two sides differ, so its energy and stress are their means, and any pair of numbers is in the order of the terminations.", "The slab is bare and stoichiometric. A learned potential (PET-OMat) chose its cut and starting positions, from which r²SCAN+U relaxed it, with its middle held.", "The remaining notes are on the crystal's structure and ground state.", "In our tests on oxides, the gap in r²SCAN with a U missed measured ones by 0.5 eV on average, and was about as often too wide as too narrow.", "r²SCAN+U can choose the wrong magnetic order, or give one to a crystal that really has none.", "With a U, an order of the d orbitals can distort a crystal far more than it really does."], "caution": "Some of these results are doubtful; see the notes after them.", "structure": {"cell": {"a": 8.447, "b": 8.586, "c": 8.601, "alpha": 60.08, "beta": 60.72, "gamma": 60.69}, "sites": [["Fe", "1a", 0, 0, 0], ["Fe", "1a", 0.4983, 0.5027, 0.5057], ["Nb", "1a", 0.3556, 0.3556, 0.3559], ["V", "1a", 0.1398, 0.1383, 0.1421], ["V", "1a", 0.6429, 0.6419, 0.6413], ["V", "1a", 0.8555, 0.8595, 0.8584], ["P", "1a", 0.0395, 0.7512, 0.461], ["P", "1a", 0.2445, 0.5429, 0.9509], ["P", "1a", 0.4546, 0.035, 0.7543], ["P", "1a", 0.5444, 0.9532, 0.2474], ["P", "1a", 0.7533, 0.459, 0.037], ["P", "1a", 0.9463, 0.2458, 0.5417], ["O", "1a", 0.0086, 0.8038, 0.6182], ["O", "1a", 0.0551, 0.9103, 0.2654], ["O", "1a", 0.0869, 0.736, 0.9463], ["O", "1a", 0.1105, 0.3178, 0.4909], ["O", "1a", 0.1835, 0.3842, 0.9949], ["O", "1a", 0.2433, 0.589, 0.4359], ["O", "1a", 0.2562, 0.0525, 0.9105], ["O", "1a", 0.3149, 0.491, 0.115], ["O", "1a", 0.3877, 0.9981, 0.1803], ["O", "1a", 0.4072, 0.5624, 0.7601], ["O", "1a", 0.4331, 0.2359, 0.5904], ["O", "1a", 0.4912, 0.1156, 0.3171], ["O", "1a", 0.4988, 0.8866, 0.6819], ["O", "1a", 0.5572, 0.7625, 0.4111], ["O", "1a", 0.5897, 0.4332, 0.2373], ["O", "1a", 0.6104, 0.0062, 0.8149], ["O", "1a", 0.6812, 0.4989, 0.887], ["O", "1a", 0.7402, 0.9496, 0.0918], ["O", "1a", 0.7523, 0.4068, 0.5594], ["O", "1a", 0.8078, 0.6166, 0.0086], ["O", "1a", 0.8906, 0.6757, 0.4991], ["O", "1a", 0.9104, 0.2627, 0.0573], ["O", "1a", 0.9443, 0.0877, 0.7354], ["O", "1a", 0.9919, 0.1842, 0.3858]], "relaxed_in": "r²SCAN+U (U = 2.5 eV on Fe and 1 eV on V)", "starting_structure": "a calculated one from the Materials Project", "slab": {"atoms": 108, "thickness_A": 18.4, "surface_cell": {"a": 8.45, "b": 8.6, "gamma": 90.0}}}, "values": {"mean_surface_energy_J_per_m2": null, "ionisation_energy_eV": null, "electron_affinity_eV": null}, "ground_state": {"method": "r²SCAN+U", "program": "dft", "energy_above_hull_meV_per_atom": 24, "magnetic_order": "ferrimagnetic", "kind_of_order_is_decided_in_this_method": false}, "notes_on_the_results": {"notes": ["The slab, or the cell that it's set against, may not have kept the crystal's state of spins and orbitals, since the slab has under a quarter of that cell's gap. So its figures are unreliable, and none is given as a value.", "In the slab's middle, the orbitals that have a U started from the crystal's own filling. Near its faces they went on from a thinner slab's, which had started from that too. The free atoms were slightly shaken. Some or all of the outer Fe and V ions ended in another filling than the crystal's. The outer ions' other fillings weren't searched, and one may lie lower.", "The remaining notes are on the crystal's structure and ground state.", "The crystal's relaxation began in space group R3 with 36 atoms in the primitive cell, and didn't keep that symmetry.", "The magnetic order is undecided, since the lowest states are too close to rank with confidence."], "on_the_method": {"known_error": "None applies, since it gives no value."}}, "run_times": {"this_property": ["The learned potential PET-OMat, first guess at the structure, which DFT may not use (36 atoms): 26 s on 4 vCPUs (AMD EPYC).", "The learned potential PET-OMat, screening and relaxations of candidate slabs, 5 runs: from 13 s (at most 96 atoms) to 16 min (at most 200 atoms, 9 faces) on 16 vCPUs (AMD EPYC), summing to 34 min.", "r²SCAN+U single point, 18 runs (spin-polarised): from 62 s (36 atoms, 36 k-points) to 70 min (108 atoms, 49 k-points, cell with vacuum) on 16 vCPUs, summing to 4.3 h.", "r²SCAN+U single point, 3 runs (180 atoms, 35 k-points, spin-polarised, cell with vacuum): 21 to 81 min each on 32 vCPUs (Intel Xeon), summing to 2.7 h.", "r²SCAN+U relaxation in a fixed cell, 11 runs (spin-polarised): from 2.3 min (36 atoms, 36 k-points, 6 steps) to 31 min (108 atoms, 25 k-points, cell with vacuum, 5 steps) on 16 vCPUs, summing to 2.2 h.", "r²SCAN+U relaxation in a fixed cell, 2 runs (spin-polarised): 20 min (36 atoms, 560 k-points, 8 steps) and 95 min (180 atoms, 15 k-points, cell with vacuum, 12 steps) on 32 vCPUs (Intel Xeon).", "r²SCAN+U single point with band energies, 2 runs (spin-polarised): 53 s (36 atoms, 3×3×3 k-mesh, bands at 1 k-point) and 11 min (108 atoms, 49 k-points, bands at 20 k-points, cell with vacuum) on 16 vCPUs.", "r²SCAN+U single point with band energies (180 atoms, 35 k-points, bands at 17 k-points, spin-polarised, cell with vacuum): 42 min on 32 vCPUs (Intel Xeon).", "HSE06 single point with band energies (36 atoms, 3×3×3 k-mesh, bands at 5 k-points, spin-polarised): 6.9 min on 32 vCPUs (Intel Xeon).", "HSE06 single point, with its SCF unconverged (72 atoms, 9 k-points, spin-polarised, cell with vacuum): 14 min on 32 vCPUs (Intel Xeon).", "HSE06 single point (72 atoms, 9 k-points, spin-polarised, cell with vacuum): 7.9 h on 32 vCPUs (Intel Xeon).", "Together these used 551 vCPU-hours.", "These runs were for 4 cuts of its faces together."]}}